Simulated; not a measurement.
{"formula": "K6ReP4", "space_group": "P6_3mc", "property": "band gap", "method": {"name": "HSE06, without phonons or spin–orbit coupling", "program": "dft", "known_error": "In our tests HSE06 closed several narrow gaps, of up to 0.3 eV, and an optical one of 0.75 eV. A zero can also be false where the real crystal has a lower symmetry."}, "caution": "Some of these results are doubtful; see the notes after them.", "structure": {"cell": {"a": 10.027, "c": 7.81}, "sites": [["K", "6c", 0.142, 0.858, 0], ["K", "6c", 0.4686, 0.5314, 0.3151], ["Re", "2b", "1/3", "2/3", 0.7075], ["P", "2b", "1/3", "2/3", -0.0013], ["P", "6c", 0.2097, 0.7903, 0.614]], "relaxed_in": "r²SCAN+rVV10", "starting_structure": "a calculated one from the Alexandria database"}, "values": {"band_gap_eV": 0.0}, "ground_state": {"method": "r²SCAN+rVV10", "program": "dft", "energy_above_hull_meV_per_atom": 0, "band_gap_eV": 0.0, "band_gap_with_spin_orbit_eV": 0.0, "magnetic_order": "ferromagnetic", "kind_of_order_is_decided_in_this_method": false}, "notes_on_the_results": {"notes": ["HSE06 loses the moments that r²SCAN+rVV10 has, so its result is for a state without any.", "It isn't counted as a half-metal in HSE06: the majority spin has a gap of 1.25 eV, but the Fermi level lies at or beyond its upper edge.", "The remaining notes are on the crystal's structure and ground state.", "The magnetic order is undecided, since the lowest states are too close to rank with confidence. DFT often gives a metal weak moments that the real one lacks, so this one's may not be real.", "The ground state's Fermi level lies about 0.5 eV above a gap of about 0.6 eV, with 2 electrons between them for every 22 atoms.", "Spin–orbit coupling takes the ground state's largest spin moment from 0.26 to 0.18 μB."]}, "run_times": {"this_property": ["HSE06 single point with band energies (22 atoms, 36 k-points, bands at 6 k-points, spin-polarised): 5.6 min on 32 vCPUs (Intel Xeon)."]}}